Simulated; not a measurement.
{"material": "amorphous Ti₀.₈Zr₀.₂O₂ on Ge", "family": "amorphous insulators on silicon, germanium and other cubic channels", "design": {"channel": "Ge", "host": "Ti", "guest": "Zr", "share": 0.2, "nitrogen": 0}, "what": "band alignment of amorphous Ti₀.₈Zr₀.₂O₂ and Ge(001), as the mean of 10 stacks", "method": "A stack is periodic, with two abrupt interfaces on Ge(001), and has no native oxide, interlayer or hydrogen. No fixed charge is added. The insulator has just enough extra anions to take the electrons of the faces' cut bonds. The insulator was melted and quenched between the faces by the learned potential PET-MAD, with every mass set to 25 u, under restraints that keep the channel whole, its back bonds free of anions, the anions apart and the film unpolarised. Then r²SCAN relaxed it for up to about eight steps at one k-point, with the channel's inner planes held, and lined up the two sides by the potentials at their atoms. The insulator's edges are medians over 6 cells of the glass alone, which PET-MAD quenched and r²SCAN relaxed. They are from PBE0 with 1/ε∞ of exact exchange, in one snapshot of PET-MAD's zero-point and 300 K vibrations. The channel's edges are HSE06's at r²SCAN's lattice, with the valence edge raised as spin–orbit coupling raises r²SCAN's. The code is our DFT code, but for the channel's lattice and spin–orbit shift and the glass's ε∞, which are VASP's. VASP is version 6.6.1, in our patched build r9 for the channel, and our patched build r10 for the permittivity. Stacks and cells of the glass are tested by their structures, with limits of our own, and those that fail are left out of the means. A stack fails if no chain of bonds leads through its insulator, if it holds a molecule of N₂, or if it partly crystallised. A cell of the glass fails for either of the last two reasons, and also counts as partly crystallised if neighbouring cations' bond-order vectors q₆ overlap by over 0.5 on average. One with a bond between two anions is also run in r²SCAN on 2×2×2 k-points, and fails unless it has a gap of at least 0.5 eV there. Any that fail several tests are counted under only one. The method's own check against measurements was made without these tests. In 4 of the 6 cells of the glass that count, the conduction edge passes over a different number of empty levels in the snapshot than at rest, so its shift with the vibrations is partly a change of level. PET-MAD gives forces in two ways, as the gradient of its energy and by a quicker direct prediction, which needn't agree with it. The glass alone was quenched with the gradient. The stacks, and the glasses in the method's own check against measurements, were quenched with the direct forces. On average, the middles of the stacks' films are 95% as dense as the glass. In 2 of the 10 stacks that count, the potential bends inside the channel as if that had lost electrons to the film. The optical permittivity is from r²SCAN in VASP.", "check_against_measurements": {"summary": "This method failed its check, against internal photoemission from one group on 12 channels and photoemission from seven groups on silicon. Between channels, a change in the insulator's conduction edge over the channel's valence edge was 0.68 eV off (root mean square), where 0.5 was allowed and predicting no change gives 0.70. A change of insulator was 0.69 eV off for electrons, against 0.64, and 0.87 for holes, against 0.92. Without silica, both were about twice as far off as predicting no change. Against internal photoemission, the conduction edges of insulators other than silica lay 0.5 eV too low on silicon, on average, and 0.5 eV too high on germanium. Barriers for holes were 0.7 eV too high on average, and Al₂O₃'s and HfO₂'s on silicon 0.9 to 2.3 eV too high. Nine of the alloy channels weren't compared, SiGe among them. The channel's gap, which the barrier for electrons subtracts, is unchecked, as are the density, the permittivity and the bonds.", "properties": {}}, "caveats": ["The potential feels no long-range field, and it sets where the ions near the interface end up, and so the interface's dipole. Melting eight pairs again in r²SCAN moved their mean barriers by up to 0.7 eV, and the standard errors leave that out.", "A stack has a gap if r²SCAN gives it over 0.3 eV at its one k-point. The others are averaged in, and the mean is unsound if they are the majority.", "By our own rule, a cell is partly crystallised if its cations' strongest Bragg peak is over half a perfect crystal's. Glassy ones have 0.15 to 0.4 of it, and some lie between.", "The hybrid's gaps of these glasses can miss those of real films by about 2 eV either way. Silica's is 9.9 eV against a measured 8.9 (Afanas'ev and Stesmans, 2000)."], "percent_of_stacks_with_a_gap": 90.0, "channel_gap_ev": 0.618, "values": {"electron_barrier_ev": 1.252, "hole_barrier_ev": 3.001, "insulator_gap_ev": 4.872, "density_g_cm3": 3.674, "optical_permittivity": 4.59}, "standard_errors_of_sampling": {"electron_barrier_ev": 0.047, "hole_barrier_ev": 0.073, "insulator_gap_ev": 0.068, "density_g_cm3": 0.06, "optical_permittivity": 0.087}, "standard_deviation_between_stacks_ev": 0.135, "with_the_glass_edges_from": {"r2scan": {"electron_barrier_ev": 0.55, "hole_barrier_ev": 2.246}, "hse06": {"electron_barrier_ev": 1.082, "hole_barrier_ev": 2.905}, "dielectric_dependent_pbe0_at_rest": {"electron_barrier_ev": 1.339, "hole_barrier_ev": 3.145}}, "tests_of_the_structures": {"stacks": {"calculated": 10, "passed": 10}, "cells_of_the_glass": {"calculated": 6, "passed": 6}}, "definitions": "The barrier for holes is the channel's valence edge less the insulator's, and that for electrons is the insulator's conduction edge less the channel's. By our own rule, the glass's valence edge passes over one filled level for every 20 anions, which in oxides usually puts it 0.2 to 0.7 eV under the highest, and with nitrogen can put it further. Its conduction edge passes over up to as many empty levels that are spread over fewer than ten atoms.", "run_times": ["r²SCAN and HSE06 on the channel's crystal in our DFT code (8 atoms): 44 s on 16 vCPUs (Intel Xeon).", "melt and quench of the insulator on the channel with PET-MAD, 10 runs (224 atoms): 957 to 1,257 s each on 16 vCPUs (AMD EPYC).", "r²SCAN relaxation of the stack in our DFT code, 10 runs (224 atoms): 175 to 385 s each on 16 vCPUs (AMD EPYC, Intel Xeon).", "melt, quench and vibrations of the glass with PET-MAD, on its energy's gradient, 6 runs (105 atoms): 2,030 to 4,147 s each on 4 vCPUs (AMD EPYC, Intel Xeon).", "r²SCAN relaxation of the glass in our DFT code, 6 runs (105 atoms): 152 to 513 s each on 16 vCPUs (AMD EPYC, Intel Xeon).", "levels of the glass in our DFT code, once with HSE06 and twice with dielectric-dependent PBE0, 6 runs (105 atoms): 256 to 334 s each on 16 vCPUs (AMD EPYC)."]}